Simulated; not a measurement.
{"material": "amorphous Si₅₀N₃₉H₁₁ at 2.552 g/cm³", "nominal_atomic_percent": {"H": 11.0, "N": 39.0, "Si": 50.0}, "how_its_cells_were_made": "Learned potentials (NEPs) cooled 6 melts of about 108 atoms (starting temperature 3600 to 4000 K) at 7.9 to 35 K/ps, at the stated density. Of several coolings of each, the amorphous one of lowest energy was annealed by the learned potential PET-MAD. The amorphous ones were 5 from NEP89 and 1 from the NEP fitted to PBEsol. VASP, in r²SCAN+rVV10 without spin, then relaxed each glass's atoms at 0 K. Springs hindered gas molecules from forming while it was hot. The density is an input. So fast a quench leaves far more dangling bonds than a real film has, and the composition may really crystallise or unmix.", "cell": "Number 4 of 6. One cell's values scatter about the glass's.", "atoms_in_the_cell": {"H": 12, "N": 42, "Si": 54}, "structure": {"method": "A learned potential's quench, last relaxed in r²SCAN+rVV10 by our DFT code.", "cubic_cell_side_angstrom": 11.127, "positions_angstrom": {"H": [[3.49, 9.91, 5.11], [5.43, 6.94, 5.36], [7.71, 5.32, 6.78], [6.24, 6.57, 1.61], [2.62, 3.1, 10.78], [1.42, 9.94, 6.0], [1.02, 5.61, 0.41], [6.98, 5.51, 5.29], [4.07, 9.49, 8.03], [10.19, 4.43, 3.17], [4.37, 8.5, 3.45], [4.82, 8.15, 8.44]], "N": [[5.72, 2.53, 8.59], [4.74, 7.24, 8.87], [4.99, 3.93, 0.92], [6.2, 9.6, 1.46], [3.45, 5.76, 10.67], [4.21, 9.33, 0.02], [10.06, 0.45, 2.21], [6.18, 5.04, 9.7], [10.61, 8.49, 5.09], [5.23, 5.05, 3.58], [5.61, 6.75, 0.84], [7.24, 2.79, 10.9], [3.73, 2.66, 3.21], [1.12, 6.69, 3.64], [2.82, 5.08, 2.31], [3.72, 7.75, 3.67], [3.55, 3.26, 6.91], [6.11, 1.86, 2.26], [1.45, 1.23, 2.71], [0.4, 5.74, 6.01], [5.24, 0.64, 4.62], [8.62, 9.54, 3.38], [5.17, 5.05, 7.17], [7.73, 3.96, 3.49], [10.51, 0.07, 4.9], [1.5, 10.15, 0.65], [8.03, 1.21, 4.04], [5.13, 0.98, 11.01], [2.5, 5.94, 7.87], [6.26, 2.95, 5.68], [3.82, 0.02, 2.2], [9.32, 6.53, 4.28], [2.51, 1.27, 5.29], [1.51, 9.58, 3.37], [0.9, 3.12, 6.82], [2.27, 7.66, 1.32], [11.06, 7.08, 8.51], [9.59, 4.0, 5.64], [1.22, 3.7, 4.21], [8.31, 3.41, 8.34], [3.14, 5.52, 5.15], [2.2, 8.1, 9.7]], "Si": [[5.69, 8.38, 0.25], [4.0, 10.96, 7.96], [4.24, 4.14, 2.48], [9.63, 2.26, 8.33], [5.11, 5.35, 11.05], [0.2, 4.03, 5.6], [9.44, 6.49, 8.63], [0.79, 5.82, 7.7], [2.02, 5.22, 3.86], [0.61, 8.52, 9.19], [4.45, 6.39, 4.42], [5.92, 6.09, 8.33], [7.59, 7.59, 7.89], [9.92, 0.44, 6.55], [9.71, 0.35, 9.66], [6.45, 4.34, 4.58], [5.57, 0.93, 9.29], [7.73, 10.8, 6.73], [7.54, 10.86, 9.05], [2.13, 7.96, 3.02], [10.99, 6.86, 4.79], [5.79, 2.41, 0.66], [7.72, 2.38, 2.79], [2.36, 5.98, 0.88], [4.73, 1.26, 3.11], [3.86, 0.14, 5.57], [7.45, 8.71, 9.88], [7.9, 9.47, 1.79], [8.92, 4.61, 7.2], [6.74, 1.27, 5.29], [1.38, 2.5, 10.21], [9.26, 0.02, 3.71], [9.05, 0.11, 0.8], [8.68, 2.41, 0.64], [5.26, 3.29, 7.1], [2.2, 2.27, 3.89], [0.03, 1.73, 1.95], [8.91, 8.25, 4.6], [0.13, 10.53, 8.12], [11.0, 9.56, 0.05], [1.97, 0.75, 8.67], [2.07, 10.81, 2.24], [10.79, 3.45, 0.59], [7.07, 8.7, 5.93], [2.28, 2.13, 6.8], [0.51, 9.84, 4.83], [2.58, 8.84, 0.11], [6.94, 3.51, 9.38], [9.11, 8.02, 0.33], [4.87, 10.66, 0.9], [3.16, 6.73, 9.26], [9.11, 4.8, 4.1], [3.47, 5.0, 6.76], [0.38, 3.63, 8.43]]}}, "density": {"method": "It's an input.", "g_per_cm3": 2.55}, "pressure": {"method": "The static pressure at that density, in r²SCAN+rVV10 by our DFT code.", "known_error": "It was within 1.5 GPa of VASP's in 19 films. It depends on the quench, and isn't a prediction of a deposited film's stress.", "gpa": 0.2}, "thermal_conductivity": {"method": "Calculated by the harmonic theory of Allen and Feldman, in r²SCAN+rVV10 without spin, by our plane-wave PAW DFT code. That relaxed the cell's atoms again at its volume, to 0.003 eV/Å, and found its force constants by perturbation theory, at 500 eV and the k-point (¼, ¼, ¼). They were interpolated to 4×4×4 wavevectors, with the long-ranged forces of the Born charges. A mode's diffusivity sums its couplings to the others by the heat flux, and we gave that sum's delta function a Gaussian's standard deviation of 1.5 meV, which is four spacings of the lower half of the modes. The modes have Bose–Einstein statistics, and the structure is frozen at every temperature. Anharmonicity, the long free paths of sound waves, any electrons' heat and a film's interfaces are left out.", "known_error": "It failed its check, and can read far too low. For 17 films of silicon nitride, silicon and carbon at room temperature, it gave a median 0.7 of the measured value, and 0.4 to 1.0 for eight in ten. It told them apart no better than one constant does. Hydrogenated silicon came out at a third of the measured value, and a bulk diamond-like carbon at under a tenth. Three carbon films read 0.8 to 1.5 at room temperature, and 0.4 to 0.9 at 100 K.", "cautions": ["Some of these results are doubtful; see the notes after them."], "at_300_k_w_per_m_k": 0.912, "along_x_y_and_z_at_300_k_w_per_m_k": [0.933, 0.919, 0.884], "by_temperature_w_per_m_k": {"100 K": 0.393, "150 K": 0.591, "200 K": 0.734, "250 K": 0.837, "300 K": 0.912, "400 K": 1.01, "500 K": 1.07, "600 K": 1.11}, "notes_on_the_results": {"cautions": ["In this cell, halving or doubling the Gaussian changes the value at 100 K by 13%."]}}, "dielectric_response": {"method": "Perturbation theory in r²SCAN+rVV10 by our DFT code, on a shifted 2×2×2 mesh, with the ions' part from the harmonic modes at Γ. One soft mode can dominate that part in a cell.", "known_error": "These weren't checked against measurements, and defect levels in a quenched cell's gap can inflate them. In 16 cells the electronic constant was a median 7% above that of a method in VASP, and the static one 11%.", "electronic_dielectric_constant": 6.58, "static_dielectric_constant": 11.7, "mean_born_charges_e": {"H": -0.3, "N": -2.78, "Si": 2.23}}, "run_times": ["r²SCAN+rVV10 relaxation, perturbation theory with a field and Allen–Feldman sums in our DFT code (108 atoms): 826 s on 16 vCPUs (AMD EPYC)."]}